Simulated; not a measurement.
{"formula": "K3AsO3S", "space_group": "R3c", "property": "Bader charges", "method": {"name": "r²SCAN, with Bader's analysis of the density", "program": "our DFT code", "known_error": "In our tests on over 100 crystals, our DFT code's and VASP's mean charges of an element differed by 0.01 e in the median, and by about 0.3 e at most, in perchlorates, where our DFT code's match a calculation with all the electrons."}, "notes": ["A Bader charge is not an oxidation state: in a salt it's usually smaller, and in an alloy it also counts how the atoms share the space.", "Our own script averages the atoms' charges, and gives any maximum of the density on a bond between two like atoms of a non-metal or metalloid to those atoms.", "The remaining notes are on the crystal's structure and ground state.", "The gap in r²SCAN is typically 20 to 30% too narrow, by our tests."], "structure": {"cell": {"a": 9.488, "c": 13.229}, "sites": [["K", "18b", 0.0039, 0.313, 0], ["As", "6a", 0, 0, 0.2838], ["O", "18b", 0.0095, 0.1736, 0.8248], ["S", "6a", 0, 0, 0.1172]], "relaxed_in": "r²SCAN", "starting_structure": "a calculated one, made by putting other elements into a structure from the Materials Project or the Crystallography Open Database and relaxing it with the learned potential PET-OMat"}, "values": {"mean_charges_e": {"K": 0.85, "As": 2.39, "O": -1.3, "S": -1.03}, "mean_basin_volumes_Å3": {"K": 21.2, "As": 9.6, "O": 19.1, "S": 39.0}}, "ground_state": {"method": "r²SCAN", "program": "our DFT code", "energy_above_hull_meV_per_atom": 0, "magnetic_order": "none"}, "run_times": {"this_property": ["Our DFT code, r²SCAN single point with Bader charges (16 atoms, 112 k-points): 29 s on 4 vCPUs (Intel Xeon)."]}}